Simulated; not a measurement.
{"film": "amorphous In–Ga–Zn oxide (In:Ga:Zn = 1:3:6)", "atoms_in_a_cell": {"In": 7, "Ga": 21, "Zn": 42, "O": 84}, "method": "Plane-wave PAW calculations in our DFT code, on periodic amorphous cells of about 72 metal atoms, which a learned potential quenched and r²SCAN relaxed. The other methods are single points there, and the nuclei are at rest. DD-PBE0 has 1/ε∞ of exact exchange, and HISS is a double range-separated hybrid. DD-RSH-CAM has Thomas and Fermi's range here, counting the d shells, which isn't fitted to ε(q) as the published method's is. In the gaps that share is 0.288 and that range 1.29 Å⁻¹, while for ε∞ DD-PBE0's share is 1.11 over r²SCAN's ε∞ of the cell. The structures are from the one k-point (¼, ¼, ¼), and the levels and masses from a 2×2×2 mesh that includes Γ. Permittivities are by perturbation theory, with the field on a shifted 2×2×2 mesh. The middle of the smooth cutoff is at 540 eV, or 510 in the hybrids and 570 in TASK, and the ageing's trials were at 330.", "film's_making": "The film is modelled by 8 cubic, periodic and stoichiometric cells of 154 atoms, with no surface and no hydrogen of their own. A learned potential cooled each from a melt, at 10 K/ps from 1,900 to 700 K, at no pressure. r²SCAN relaxed the cells to zero pressure, though a cube keeps a shear stress of about 1 GPa, and aged them: it put a vacancy (neutral, and +2) or a proton at each O, or a hydride beside each metal atom, relaxed, undid that and relaxed again, and kept any form that was over 0.04 eV lower with no O–O or metal–metal bond. A wider search can still find lower ones. A sputtered or ALD film isn't made so, and its structure may differ.", "definitions": "The gap is from the highest filled level to the lowest empty one. The former is a localised tail state, so it isn't a Tauc gap. An edge's zero is the electrostatic potential within 0.5 Å of the O nuclei, less the free atom's, as a mean. It depends on the PAW datasets, so only changes between films in one method mean anything. Those aren't band offsets, since the zero moves with O's neighbours, as a core level does. The mass is the mean of three at the conduction band's minimum, with no carriers. The ions' part is harmonic and at fixed strain, and one soft mode can raise it greatly, so a film's is its cells' median. A metal atom is bonded to each O within 2.65 Å for In, 2.4 for Ga and 2.5 for Zn. The number of atoms that a state is spread over is the inverse of the sum of their shares' squares. Bragg strength is the mean of the three largest |⟨exp(ik·r)⟩|², and crystal-like atoms are counted by Steinhardt's q₆, each for the more ordered of the cations and the anions. A cell that passed 0.35 or 25% was dropped.", "known_errors": "In one cell of InGaZnO₄, Γ alone gave gaps within 0.05 eV (1.1%) of this mesh's in r²SCAN, TASK, HSE06, PBE0, DD-RSH-CAM and G₀W₀, and finer meshes raised r²SCAN's ε∞ by 0.4%. G₀W₀'s gap there, at Γ, was 21% wider from HSE06 than from r²SCAN. Before any ageing, eight cells of InGaZnO₄ that were three times as large had mean gaps at Γ 11 ± 4% narrower in r²SCAN and 7 ± 2% in HSE06 than eight of this size (with standard errors). So the gap isn't converged in size, probably since a larger cell holds a deeper tail state. In r²SCAN those cells were 1.3 ± 0.8% denser, and their mean bonds 0.1 to 0.2% longer. For ten cells drawn at random across the films, r²SCAN in VASP (at 600 eV, with its own PAW datasets) gave gaps at Γ 1.2 to 2.7% narrower than our DFT code's, and pressures of 0.8 to 1.1 GPa, which our DFT code's stiffnesses turn into 0.8 to 1.2% more volume. With harder datasets, at 750 eV and Γ alone, one of them had −0.6 GPa.", "lab_check": "Against measured films, r²SCAN's densities of InGaZnO₄, In₂O₃ and Ga₂O₃ were 2.3% off and the peaks of six bond lengths 0.9% (root mean squares), within our bars of 5 and 2%. Ten measured gaps, of eight compositions from In:Ga:Zn 1:0:1 to Ga₂O₃, were compared with the nearest of ours. On average HSE06's were 21% too narrow, which misses our bar of 15%, r²SCAN's 56%, TASK's 25% and those of G₀W₀ on r²SCAN 6%, while HISS's were 8% too wide, DD-PBE0's 9% and DD-RSH-CAM's 34%. A measured gap is an extrapolated onset, which leaves out the tail states that set these. HSE06's changes with composition were off by 18% of the measured changes (0.14 eV), within our bar of 50%. With no bar set, for InGaZnO₄ and Ga₂O₃ the root of DD-PBE0's ε∞ was 3 to 5% under the refractive index at 620 to 980 nm, and that ε∞ with the ions' part was 1 and 10% over the static permittivity. The masses and edges weren't checked.", "cell": 7, "structure_in_r²SCAN": {"cube's_side_Å": 12.5908, "positions_Å": ["In 3.494 8.290 1.929", "In 6.313 12.183 8.668", "In 4.020 1.202 7.093", "In 4.631 11.478 4.867", "In 5.355 2.931 4.733", "In 11.296 8.464 6.364", "In 7.552 6.121 1.754", "Ga 6.956 12.162 12.311", "Ga 1.246 6.488 0.440", "Ga 11.755 10.709 1.111", "Ga 10.156 1.130 4.333", "Ga 3.503 7.677 7.857", "Ga 7.234 6.187 5.130", "Ga 1.765 5.621 9.968", "Ga 10.172 6.245 3.929", "Ga 8.359 11.018 4.618", "Ga 11.349 11.717 6.234", "Ga 6.498 3.327 1.535", "Ga 9.229 4.165 9.496", "Ga 8.454 6.857 7.901", "Ga 0.953 0.362 8.412", "Ga 9.495 0.776 1.181", "Ga 7.833 1.154 6.152", "Ga 11.073 11.535 9.396", "Ga 1.769 10.985 2.992", "Ga 2.332 6.912 4.733", "Ga 8.823 9.984 7.661", "Ga 0.947 10.500 10.955", "Zn 1.480 0.399 0.301", "Zn 8.954 10.211 1.303", "Zn 8.842 0.935 9.459", "Zn 0.856 8.354 8.751", "Zn 4.569 5.295 6.673", "Zn 12.520 8.429 3.265", "Zn 0.292 3.400 0.942", "Zn 4.221 4.237 9.282", "Zn 2.078 3.368 7.756", "Zn 4.922 5.597 3.414", "Zn 12.146 3.521 8.688", "Zn 10.732 7.303 1.030", "Zn 2.930 3.774 2.054", "Zn 3.287 8.348 11.072", "Zn 11.405 5.229 11.495", "Zn 3.828 11.788 10.955", "Zn 9.390 3.623 12.505", "Zn 6.942 3.388 11.007", "Zn 1.994 3.661 4.691", "Zn 6.513 8.979 3.207", "Zn 5.938 6.433 9.706", "Zn 0.617 1.301 3.312", "Zn 0.289 5.186 2.977", "Zn 3.612 0.983 2.980", "Zn 8.382 10.579 10.643", "Zn 10.066 3.760 2.403", "Zn 3.638 10.714 7.996", "Zn 6.427 2.870 8.303", "Zn 0.226 5.523 6.653", "Zn 4.509 1.507 12.532", "Zn 6.191 8.943 6.288", "Zn 1.657 9.834 5.821", "Zn 1.940 2.392 10.808", "Zn 6.729 0.489 2.900", "Zn 10.998 8.732 11.214", "Zn 5.830 9.247 9.444", "Zn 9.737 4.063 6.222", "Zn 11.383 1.746 11.207", "Zn 12.347 2.143 6.163", "Zn 6.312 8.686 12.413", "Zn 4.676 10.956 1.412", "Zn 8.557 6.707 11.232", "O 1.113 5.483 4.823", "O 1.525 8.484 4.368", "O 2.904 10.229 1.785", "O 11.607 3.853 6.814", "O 5.012 11.812 6.880", "O 6.502 2.393 6.406", "O 10.283 11.756 1.425", "O 2.438 7.312 9.525", "O 0.999 3.088 2.892", "O 7.568 10.332 12.411", "O 4.923 8.890 7.763", "O 9.772 1.768 12.288", "O 3.816 2.212 1.558", "O 2.715 10.204 11.067", "O 3.258 6.710 6.272", "O 10.679 9.257 0.643", "O 7.549 12.465 10.590", "O 12.584 7.289 7.379", "O 4.143 1.178 4.928", "O 6.751 7.014 3.543", "O 9.887 1.808 2.669", "O 5.252 8.064 10.861", "O 11.150 4.256 0.652", "O 7.952 9.976 6.059", "O 0.617 5.908 11.381", "O 5.392 9.559 4.659", "O 8.939 5.503 5.107", "O 5.247 1.405 8.826", "O 6.476 2.391 3.090", "O 6.189 2.524 12.484", "O 5.408 9.079 1.520", "O 4.877 11.000 9.582", "O 1.772 0.181 2.297", "O 9.633 8.272 7.614", "O 2.284 9.258 7.598", "O 12.303 10.204 5.904", "O 8.069 0.235 7.720", "O 10.387 10.976 7.733", "O 11.952 1.030 4.624", "O 2.771 4.136 10.486", "O 2.699 7.536 0.173", "O 9.158 5.123 7.932", "O 4.519 6.126 8.443", "O 8.287 4.067 1.501", "O 9.333 2.168 5.640", "O 0.337 11.607 9.550", "O 7.381 0.024 4.702", "O 8.528 4.699 11.147", "O 10.959 3.782 10.153", "O 10.452 6.925 11.660", "O 1.646 2.494 6.114", "O 2.905 0.840 11.553", "O 10.684 0.683 9.780", "O 6.067 4.383 9.645", "O 8.098 10.122 3.045", "O 0.086 10.289 2.650", "O 11.134 4.701 3.656", "O 12.158 0.454 7.202", "O 2.507 11.173 4.665", "O 3.704 3.987 3.878", "O 7.514 10.173 8.930", "O 5.739 4.997 1.762", "O 7.707 0.287 1.233", "O 5.005 12.146 2.892", "O 11.118 7.709 4.461", "O 8.129 2.702 9.363", "O 1.000 2.126 9.061", "O 0.466 2.028 12.175", "O 0.333 11.417 12.458", "O 1.035 4.885 8.416", "O 9.974 11.939 4.963", "O 1.583 4.910 1.314", "O 5.133 12.130 12.507", "O 7.107 7.167 6.657", "O 3.430 6.769 3.246", "O 0.148 8.944 10.434", "O 7.718 7.155 9.550", "O 10.227 10.335 10.476", "O 2.612 12.480 7.928", "O 7.591 7.330 0.137", "O 9.475 6.687 2.311", "O 5.806 5.006 5.203", "O 3.984 3.475 7.396", "O 0.002 7.033 1.772"], "greatest_shear_stress_from_being_held_cubic_GPa": 1.5}, "network_in_r²SCAN": {"percent_of_atoms_by_their_number_of_bonds": {"In": {"4": 29, "5": 57, "6": 14}, "Ga": {"4": 95, "5": 5}, "Zn": {"3": 2, "4": 90, "5": 7}, "O": {"3": 57, "4": 42, "5": 1}}, "bonds'_quartiles_Å": {"In–O": [2.074, 2.109, 2.165], "Ga–O": [1.83, 1.853, 1.873], "Zn–O": [1.938, 1.978, 2.039]}, "percent_of_linked_polyhedra_that_share": {"a corner": 89, "an edge": 11, "a face": 0}, "radius_of_a_cell's_widest_void_to_the_nuclei_Å": 2.7, "Bragg_strength": 0.24, "percent_of_crystal-like_atoms": 6, "mean_Bader_charges_e": {"In": 1.92, "Ga": 1.94, "Zn": 1.31, "O": -1.3}}, "edge_states_in_HSE06": {"highest_filled": {"atoms_that_it_is_spread_over": 17, "percent_on": {"In": 1, "Ga": 1, "Zn": 16, "O": 82}}, "lowest_empty": {"atoms_that_it_is_spread_over": 144, "percent_on": {"In": 7, "Ga": 12, "Zn": 32, "O": 49}}}, "warnings_on_these_values": ["permittivities: soft_polar_mode"], "values": {"gap, in eV": {"r²SCAN": 1.67, "TASK": 2.73, "HSE06": 2.87, "HISS": 3.77, "DD-PBE0": 3.94, "DD-RSH-CAM": 4.74, "G₀W₀ on r²SCAN": 3.41}, "valence edge against a reference at the O atoms, in eV": {"r²SCAN": -10.22, "TASK": -10.72, "HSE06": -11.08, "HISS": -12.09, "DD-PBE0": -11.77, "DD-RSH-CAM": -12.59}, "conduction edge against a reference at the O atoms, in eV": {"r²SCAN": -8.54, "TASK": -7.99, "HSE06": -8.21, "HISS": -8.32, "DD-PBE0": -7.83, "DD-RSH-CAM": -7.85}, "electron's effective mass, in m₀": {"r²SCAN": 0.252, "TASK": 0.313, "HSE06": 0.283}, "optical permittivity ε∞": {"r²SCAN": 3.81, "DD-PBE0": 3.36}, "ions' part of the static permittivity": {"r²SCAN": 7.2}, "density, in g/cm³": {"r²SCAN": 5.29}, "mean In–O bond, in Å": {"r²SCAN": 2.133}, "mean Ga–O bond, in Å": {"r²SCAN": 1.856}, "mean Zn–O bond, in Å": {"r²SCAN": 1.992}, "mean number of bonds of In": {"r²SCAN": 4.86}, "mean number of bonds of Ga": {"r²SCAN": 4.05}, "mean number of bonds of Zn": {"r²SCAN": 4.05}, "mean number of bonds of O": {"r²SCAN": 3.44}}, "ageing_in_r²SCAN": {"trials": 322, "of_which_lowered_the_cell": 0, "lower_forms_taken": 0, "each_cell's_fall_in_energy_eV": [0.0], "like_trials_afterwards_at_random_sites": 24, "falls_of_over_0.04_eV_in_those": []}, "note_on_the_runs": "A run of the ageing, or of its test, holds dozens to hundreds of relaxations, of which only the longest gives the steps and atoms below. A figure in a warning there is one run's.", "run_times": ["anneals by molecular dynamics, and relaxations with a learned potential, and not DFT, 7 runs (154 atoms): 130 to 1,125 s each on one shared H100.", "r²SCAN relaxation of the atoms and the volume, in our DFT code (154 atoms): 46 s on 16 vCPUs (AMD EPYC).", "r²SCAN relaxations that age the cell, in our DFT code (155 atoms): 1,048 s on one H200.", "permittivities by perturbation theory, in r²SCAN and then DD-PBE0, in our DFT code (154 atoms): 146 s on one H200.", "single points in r²SCAN, TASK, HSE06, HISS, DD-PBE0, DD-RSH-CAM, with the search for lower states, in our DFT code (154 atoms): 167 s on one H200.", "G₀W₀ on r²SCAN, in our DFT code (154 atoms): 34 s on one H200.", "effective masses by perturbation theory, in r²SCAN, TASK and HSE06, in our DFT code (154 atoms): 25 s on one H200.", "r²SCAN relaxations that test the cell's ageing, in our DFT code (153 atoms): 97 s on one H200."]}